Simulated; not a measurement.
{"formula": "Na2Mo2O7", "space_group": "P-1", "property": "relaxed structure and formation energy", "method": {"name": "r²SCAN", "program": "dft", "known_error": "On oxides and halides in our tests, it missed measured formation enthalpies by 0.07 eV per atom and volumes by 1% on average. Its competing phases and elements may have used any of our builds. Put on one zero, their energies agreed within 0.13 meV per atom in nine of ten, but about one magnetic run in fifty ended in another state."}, "notes": ["The hull is built from a list of measured and predicted phases of these elements, in the same method. Most of those were relaxed by a learned potential and then loosely by DFT, which in a few left the potential's cell as it was.", "In our tests the cohesive energies of 22 transition metals missed by 0.4 eV per atom on average, and a compound carries its elements' errors in proportion.", "A label such as Na1 counts that element's sites, in the structure's order.", "The formation energy is relative to bcc Na, bcc Mo and O₂ molecules.", "In a wide-gap oxide of Ti, V, Nb, Ta, Mo or W, the gap in r²SCAN is typically 0 to 15% below the measured edge of absorption, by our tests."], "caution": "Some of these results are doubtful; see the notes after them.", "values": {"formation_energy_eV_per_atom": -2.16, "energy_above_hull_meV_per_atom": 45, "cohesive_energy_eV_per_atom": 5.19, "band_gap_eV": 4.17, "gap_is_direct": false, "least_direct_gap_eV": 4.25, "density_g_per_cm3": 3.13, "volume_Å3_per_atom": 16.87, "magnetic_order": "none", "dimensions_of_bonding": 3, "is_polar": false, "nearest_neighbours_Å": {"Mo–O": 1.73, "Na–O": 2.26}, "neighbours": {"Na1": "6 O at 2.34 to 2.70 Å", "Na2": "5 O at 2.26 to 2.38 Å [distorted NaO₅ square pyramid]", "Mo1 and Mo2": "4 O at 1.73 to 1.92 Å [MoO₄ tetrahedron, uneven bonds]", "O1, O2, O5 and O6": "1 Mo at 1.73 to 1.74 Å and 2 Na at 2.26 to 2.52 Å", "O3": "1 Mo at 1.73 Å and 2 Na at 2.28 and 2.70 Å", "O4": "2 Mo at 1.88 and 1.92 Å (144° apart)", "O7": "1 Mo at 1.73 Å and 1 Na at 2.38 Å"}, "shortest_distances_of_other_pairs_Å": {"Na–Na": 3.32, "Na–Mo": 3.5, "Mo–Mo": 3.61}, "lowest_mixture_of_other_formulas": [{"formula": "Na6Mo11O36", "space_group": "C2/c", "share_of_atoms": 0.602, "formation_energy_eV_per_atom": -2.154, "structure_is_from": "the Materials Project"}, {"formula": "Na2MoO4", "space_group": "Fd-3m", "share_of_atoms": 0.398, "formation_energy_eV_per_atom": -2.239, "structure_is_from": "the Materials Project"}], "energy_above_that_mixture_meV_per_atom": 28}, "measured": ["Measured on Na2Mo2O7 (orthorhombic, Cmce): density 3.53 g/cm³.", "Measured on Na2Mo2O7 (Cmce): formation enthalpy -2245.1 kJ/mol (298 K).", "Measured on Na2Mo2O7 (Cmce): formation enthalpy -2245.1 kJ/mol, or -2.1153 eV/atom (298 K).", "Measured on Na2Mo2O7 (orthorhombic, Cmce): formation enthalpy -2.2246 eV/atom (298 K)."], "structure": {"cell": {"a": 7.16, "b": 7.209, "c": 8.175, "alpha": 64.22, "beta": 81.17, "gamma": 78.42}, "sites": [["Na", "2i", 0.1153, 0.2164, 0.3599], ["Na", "2i", 0.3184, 0.4242, 0.6533], ["Mo", "2i", 0.1563, 0.7635, 0.2255], ["Mo", "2i", 0.3535, 0.8807, 0.7635], ["O", "2i", -0.006, 0.4176, 0.7314], ["O", "2i", 0.0476, 0.9322, 0.3247], ["O", "2i", 0.2559, 0.7179, 0.7053], ["O", "2i", 0.2178, 0.9076, -0.0251], ["O", "2i", 0.3621, 0.6258, 0.3335], ["O", "2i", 0.3471, 0.1297, 0.5873], ["O", "2i", 0.4129, 0.2222, 0.1828]], "relaxed_in": "r²SCAN", "before_relaxation": {"source": "a guess, made by putting other elements into another crystal's structure, and relaxing or resizing it with learned potentials", "space_group": "P-1", "cell": {"a": 6.909, "b": 7.262, "c": 7.884, "alpha": 68.2, "beta": 87.42, "gamma": 83.94}, "sites": [["Na", "2i", 0.1038, 0.2168, 0.3546], ["Na", "2i", 0.3432, 0.4305, 0.6902], ["Mo", "2i", 0.1512, 0.7432, 0.2375], ["Mo", "2i", 0.3794, 0.8778, 0.7923], ["O", "2i", 0.0276, 0.3971, 0.784], ["O", "2i", 0.0513, 0.9015, 0.3455], ["O", "2i", 0.2453, 0.7362, 0.7149], ["O", "2i", 0.2611, 0.8899, 0.0113], ["O", "2i", 0.3283, 0.5728, 0.3751], ["O", "2i", 0.3826, 0.1197, 0.6337], ["O", "2i", 0.3845, 0.2359, 0.1643]]}}, "notes_on_the_results": {"notes": ["DFT reaches this structure both by itself and after a learned potential has taken the relaxation's first steps. No distortion of lower symmetry was looked for, except any that an order of spins or orbitals brings, so the crystal may be unstable against one.", "The crystal's relaxation moved far from the starting structure.", "Through its 6 O, Na1 shares edges with 2 Na, and corners with 1 Na (Na–O–Na 107°) and 6 Mo. Through its 5 O, Na2 shares edges with 2 Na, and corners with 1 Na (Na–O–Na 107°) and 5 Mo. Through its 4 O, Mo1 shares corners with 6 Na and 1 Mo (Mo–O–Mo 144°). Through its 4 O, Mo2 shares corners with 5 Na and 1 Mo (Mo–O–Mo 144°).", "The crystal lies 45 meV per atom above another structure of this formula, one from the Materials Project in space group Cmce. That structure has a formation energy of −2.205 eV per atom and 14.3 Å³ per atom, and is listed with 44 atoms in its primitive cell. On its own mesh of k-points, that structure's gap is 3.5 eV in r²SCAN. The Materials Project or the COD lists a sample in that space group.", "No moments survive from a start with parallel spins.", "The band gap is indirect, from the zone-boundary point k = (0.5, 0.5, 0.5) to Γ. The least direct gap lies at a point near k = (−0.37, 0.06, 0.33). Here k is in the reciprocal axes of the conventional cell."]}, "run_times": {"relaxation_and_ground_state": ["The learned potential PET-MAD, first guess at the structure, which DFT may not use (22 atoms): 11 s on 4 vCPUs (AMD EPYC).", "r²SCAN single point, 3 runs (22 atoms): from 13 s to 25 s (both of those: 36 k-points, spin-polarised) on 16 vCPUs (Intel Xeon), summing to 51 s.", "r²SCAN relaxation, 3 runs (22 atoms): from 9 s (3×3×3 k-mesh, 2 steps) to 20 s (3×3×3 k-mesh, 8 steps) on 16 vCPUs (Intel Xeon), summing to 44 s.", "r²SCAN single point with band energies, 2 runs (22 atoms, 36 k-points): 13 s (bands at 74 k-points) and 18 s (bands at 125 k-points) on 16 vCPUs (Intel Xeon).", "Together these used 34 vCPU-minutes."]}}